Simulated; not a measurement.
{"formula": "SrAlAmO4", "space_group": "I4mm", "property": "altermagnetism and spin splitting", "method": {"name": "r²SCAN", "program": "dft", "known_error": "Its classing of a given order agreed with a second analysis for all 137 antiferromagnets in our tests, so it is as sure as the calculated order and structure."}, "notes": ["These values belong to the calculated collinear order, which may well not be the real one, and another order would have others.", "In the calculated order, spins are opposed in all of the Am–Am pairs at 3.73 Å and in none at 5.27 Å. The real crystal's pattern can be another.", "The values leave out spin–orbit coupling.", "The remaining notes are on the crystal's structure and ground state.", "Nearly all the compounds of Am from which the hull is built are copies of like elements' compounds, so a missing competing phase is likelier than usual.", "A partly filled 5f shell has several states in r²SCAN, and a calculation can end in one that is up to 0.1 eV per atom above the lowest, with another gap and another ranking of the magnetic orders. In our tests against measurement, r²SCAN bound trivalent americium too weakly, by about 0.8 eV for each Am atom, and tetravalent by 0.4. So it can make americium divalent where it really isn't.", "The moments on americium are the spins alone, without the orbital moment. In trivalent americium, the usual kind, the orbital moment cancels the spin, so americium may really have no moment.", "r²SCAN puts the filled 5f levels of americium too high and the empty ones too low, so the real gap may be much wider than r²SCAN's, as it was by 1.5 to 2 eV in our tests of three dioxides.", "r²SCAN can choose the wrong magnetic order, or give one to a crystal that really has none."], "caution": "The crystal's structure or ground state is in some doubt; see the notes after the results.", "structure": {"cell": {"a": 3.73, "c": 12.337}, "sites": [["Sr", "2a", 0, 0, 0], ["Al", "2a", 0, 0, 0.3599], ["Am", "2a", 0, 0, 0.7148], ["O", "2a", 0, 0, 0.1969], ["O", "2a", 0, 0, 0.5224], ["O", "4b", 0, 0.5, 0.3511]], "relaxed_in": "r²SCAN", "starting_structure": "a guess, made by putting other elements into another crystal's structure, with its cell estimated from like compounds, by learned potentials and a fit to DFT's volumes"}, "values": {"is_altermagnet": false, "largest_spin_moment_within_a_sphere_μB": 5.44}, "ground_state": {"method": "r²SCAN", "program": "dft", "energy_above_hull_meV_per_atom": 18, "magnetic_order": "antiferromagnetic"}, "notes_on_the_results": {"notes": ["It isn't an altermagnet, since a translation takes one spin's atoms to the other's, which makes the two spins' bands the same at every k-point. None of the orders that were searched is one.", "The remaining notes are on the crystal's structure and ground state.", "In its magnetic order, a distortion strains the crystal by up to 0.7%, which is averaged out in the structure that is given."]}}